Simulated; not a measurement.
{"formula": "CoRuP", "space_group": "F-43m", "property": "Mössbauer parameters", "of": {"nucleus": "99Ru"}, "method": {"name": "r²SCAN", "program": "dft", "known_error": "In our tests its isomer shifts missed 11 measured ones by 0.06 mm/s on average, of a range of 1.9."}, "notes": ["The parameters are for atoms at rest. Velocities are for the γ ray of 89.4 keV. The coupling is eQVzz, for the excited level's tabulated quadrupole moment Q of +231 mb (Stone, IAEA, INDC(NDS)-0833, 2021).", "The hyperfine field rests on the calculated magnetic order, leaves out its orbital and dipolar parts, which can be as large, and isn't given as a value. In our tests on two oxides, with parallel spins, it was 0.9 and 2.9 times the measured one.", "The isomer shift is against Ru metal, from the density at the nucleus by a straight line that is fitted to the measured shifts of 11 sites. Four of those are complex ions, which we calculated in salts of our own choice. We haven't compared this nucleus's calculated couplings with measured ones.", "The gradients are those of the magnetic state, whose order, uneven filling of the orbitals or slight distortion can give a site a gradient or an asymmetry that the structure's symmetry forbids.", "The remaining notes are on the crystal's structure and ground state.", "r²SCAN puts the magnetic metals Cr, Fe and Co too low in energy beside many of their compounds, so one that has been made can seem unstable, most of all where that element is among its competing phases."], "caution": "The crystal's structure or ground state is in some doubt; see the notes after the results.", "structure": {"cell": {"a": 5.336}, "sites": [["Co", "4a", 0, 0, 0], ["Ru", "4b", 0.5, 0.5, 0.5], ["P", "4c", 0.25, 0.25, 0.25]], "relaxed_in": "r²SCAN", "starting_structure": "a calculated one from the Alexandria database"}, "values": {"sites": {"Ru": {"isomer_shift_mm_per_s": -0.31, "quadrupole_coupling_mm_per_s": -0.09, "Vzz_1e21_V_per_m2": -1.13, "asymmetry": 0.03, "Vzz_axis": "along ⟨111⟩ (towards a neighbouring P)", "contact_hyperfine_field_T": null}}}, "ground_state": {"method": "r²SCAN", "program": "dft", "energy_above_hull_meV_per_atom": 90, "magnetic_order": "antiferromagnetic", "kind_of_order_is_decided_in_this_method": false}, "notes_on_the_results": {"notes": ["At Ru the calculation gives a contact hyperfine field of size 2.2 T.", "By Löwdin's projections, Ru's d orbitals hold 7.53 electrons, and dxy + dx²−y² − (dxz + dyz)/2 − dz² is −0.02, with z along the axis of Vzz. These counts move charge from anions to cations, so they compare only between sites with like neighbours, and to about 0.03 electron. A positive imbalance makes Vzz more positive, but uneven p orbitals, which aren't counted, often outweigh it.", "The structure's symmetry would allow no gradient at Ru, but the magnetic order, or a distortion too slight to be shown, breaks that symmetry.", "The remaining notes are on the crystal's structure and ground state.", "The crystal lies 90 meV per atom above another structure of this formula, one built by analogy with a form of FeCoP, in space group Pnma.", "The magnetic order is undecided, since the lowest states are too close to rank with confidence. DFT often gives a metal weak moments that the real one lacks, so this one's may not be real.", "In its magnetic order, a distortion strains the crystal by up to 0.6%, which is averaged out in the structure that is given."]}, "run_times": {"this_property": ["r²SCAN single point with electric field gradients, 2 runs (12 atoms, spin-polarised): 2.0 min (1,250 k-points) and 3.8 min (640 k-points) on 16 vCPUs.", "r²SCAN single point (12 atoms, 2,000 k-points, spin-polarised): 18 min on 16 vCPUs (Intel Xeon).", "Together these used 6.3 vCPU-hours."]}}